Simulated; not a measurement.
{"formula": "AlSb", "space_group": "F-43m", "property": "point defect", "of": {"defect": "C on Sb's site"}, "method": {"name": "r²SCAN+rVV10 supercell at one k-point, searched from several starting structures in PBEsol, corrected for its size, and set against HSE06's band edges, with the energies of the states that are stable or nearly so from a larger supercell of 128 atoms", "program": "VASP 6.6.1, with our DFT code for the band edges and the permittivity, and pydefect 0.10.1 for the correction", "known_error": "Twenty-four acceptors' levels were 0.26 eV from measured ones on average, and mostly too deep; formation energies were 0.5 eV off for Schottky and Frenkel pairs, nearly all in halides, and a like calculation of neutral oxygen vacancies was 0.8 eV off; those tests had no larger supercell, with which 21 acceptors' error fell from 0.22 to 0.16 eV."}, "notes": ["Charges from +1 to −1 were calculated, in a supercell of 54 atoms whose images lie 13.1 Å apart. There, at one mean-value k-point, away from Γ, VASP relaxed seven defect structures with PBEsol, and then, with r²SCAN+rVV10, the best at each charge that the defect held. A relaxation stops, often at its first step in the second functional, once it is predicted to gain under 4 meV more in the first or 8 meV in the second, and that gain is counted. One that runs out of steps may have up to 50 meV left. The size correction (after Kumagai and Oba) uses a static permittivity of 11.4.", "Only the nearest neighbours are listed, so longer bonds may be left out.", "The remaining notes are on the crystal's structure and ground state.", "The gap in r²SCAN+rVV10 is typically 20 to 30% too narrow, by our tests.", "With spin–orbit coupling a gap in r²SCAN+rVV10 is usually too narrow, so it needn't be nearer the real one than the gap without."], "caution": "Some of these results are doubtful; see the notes after them.", "values": {"host_band_gap_eV": 1.76, "stable_charges": [0, -1], "transition_levels": [{"charges": "0/-1", "above_valence_band_eV": 0.06, "below_conduction_band_eV": 1.71, "kind": "shallow acceptor"}], "formation_energy_with_fermi_level_at_valence_band_top_eV": {"0": 2.25, "-1": 2.31}, "formation_energy_with_fermi_level_in_mid_gap_eV": 1.43, "growth_for_these_energies": {"favours_the_defect": "most", "chemical_potentials_from_elements_at_0_K_eV": {"C": 0.0, "Sb": -0.08}, "in_equilibrium_with": ["elemental C", "solid Al₄C₃ from the Materials Project"]}}, "structure": {"cell": {"a": 6.158}, "sites": [["Al", "4a", 0, 0, 0], ["Sb", "4c", 0.25, 0.25, 0.25]], "relaxed_in": "r²SCAN+rVV10", "starting_structure": "a measured one from the Crystallography Open Database"}, "ground_state": {"method": "r²SCAN+rVV10", "program": "our DFT code", "energy_above_hull_meV_per_atom": 0, "magnetic_order": "none"}, "notes_on_the_results": {"notes": ["Aligned by the mean electrostatic potential, HSE06's valence-band top lies 0.21 eV below r²SCAN+rVV10's, and its conduction-band bottom 0.13 eV above r²SCAN+rVV10's, whose gap is 1.42 eV with the supercell's settings. These values leave out spin–orbit coupling, which narrows the ground state's gap by 0.21 eV. Unless it is said below, a deep level stays put while those edges move, so its depth changes by that edge's shift.", "With r²SCAN+rVV10, VASP also relaxed the states that are stable or nearly so in a larger supercell, of 128 atoms whose images lie 17.4 Å apart, and corrected them likewise. That changed their energies by −0.33 eV at −1. The results include those changes, while the structures and any other state's energy are the first cell's. Counting from the valence-band top, the first cell alone gave (0/−1) shallow, about 0.055 eV from the valence-band top by a hydrogen-like model. A still larger cell might move the formation energy by up to as much again, either way.", "The level (0/−1) is shallow: no deeper state of its hole was found by a search that began in PBEsol, and a hydrogen-like model with a calculated band mass of 0.53 free-electron masses binds it by roughly 0.055 eV.", "At a charge of −1, it has 4 Al at 2.06 Å, where Sb had 4 Al at 2.67 Å.", "With the Fermi level at the valence-band top, the formation energy is 4.63 eV at a charge of +1. By these runs that charge is never stable, and in a larger cell the defect may not keep it."]}, "run_times": {"this_property": ["Our DFT code, r²SCAN single point, 2 runs (2 atoms): 2 s (6×6×6 k-mesh) and 2 s (9×9×9 k-mesh) on 4 vCPUs (AMD EPYC).", "Our DFT code, r²SCAN single point with band energies, 3 runs (2 atoms): from 2 s (6×6×6 k-mesh, bands at 46 k-points) to 3 s (6×6×6 k-mesh, bands at 19 k-points) on 4 vCPUs (AMD EPYC), summing to 7 s.", "Our DFT code, HSE06 single point with band energies (2 atoms, 6×6×6 k-mesh, bands at 3 k-points): 6 s on 16 vCPUs (AMD EPYC).", "Our DFT code, r²SCAN DFPT Γ-point phonons, permittivity and Born charges with their ground state (2 atoms, 6×6×6 k-mesh, 11×11×11 k-mesh for the density and further k-points of its own for the field's response): 11 s on 4 vCPUs (AMD EPYC).", "pydefect, finite-size charge corrections, 7 runs: 2 to 3 s each on 4 vCPUs, summing to 15 s.", "Its runs, timed or not, include those on the perfect crystal, and any on an element, but not those behind its hull of competing phases."]}}